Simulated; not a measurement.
{"formula": "Fe2Rh3Al", "space_group": "Cmmm", "property": "relaxed structure and formation energy", "method": {"name": "r²SCAN", "program": "dft", "known_error": "On magnetic metals in our tests, it missed measured formation enthalpies by 0.08 eV per atom and volumes by 2% on average. Its competing phases and elements may have used any of our builds. Put on one zero, their energies agreed within 0.13 meV per atom in nine of ten, but about one magnetic run in fifty ended in another state."}, "notes": ["A learned potential took the relaxation's first steps, and DFT finished it. No distortion of lower symmetry was looked for, except any that an order of spins or orbitals brings, so the crystal may be unstable against one.", "The hull is built from a list of measured and predicted phases of these elements, in the same method. Most of those were relaxed by a learned potential and then loosely by DFT, which in a few left the potential's cell as it was.", "In our tests the cohesive energies of 22 transition metals missed by 0.4 eV per atom on average, and a compound carries its elements' errors in proportion.", "The states at the Fermi level are averaged over about 0.1 eV.", "A label such as Rh1 counts that element's sites, in the structure's order.", "The formation energy is relative to ferromagnetic bcc Fe, fcc Rh and fcc Al.", "Our list of phases has no other structure of this formula, so none was compared.", "r²SCAN puts the magnetic metals Cr, Fe and Co too low in energy beside many of their compounds, so one that has been made can seem unstable, most of all where that element is among its competing phases. In our tests, the formation energies of CoSb, Co₂P, Zr₂Co, HfCo₂, FeGe, FeSi and Cr₃Si lay about 0.1 to 0.2 eV per atom above measured ones, but those of Pt's alloys with Cr or Fe (CrPt₃, FePt, FePt₃ and Fe₃Pt) lay about as far below.", "The calculation leaves out spin–orbit coupling, which is strong on Rh, and can change or remove the moments, and with them the order and any gap.", "r²SCAN can give a metal moments that are too large, or that the real one lacks, and can choose the wrong order."], "structure": {"cell": {"a": 4.227, "b": 12.749, "c": 2.968}, "sites": [["Fe", "4i", 0, 0.3324, 0], ["Rh", "2c", 0.5, 0, 0.5], ["Rh", "4j", 0, 0.165, 0.5], ["Al", "2a", 0, 0, 0]], "relaxed_in": "r²SCAN", "before_relaxation": {"source": "a calculated one from the Alexandria database", "space_group": "Cmmm", "cell": {"a": 4.251, "b": 12.85, "c": 2.978}, "sites": [["Fe", "4i", 0, 0.3303, 0], ["Rh", "2c", 0.5, 0, 0.5], ["Rh", "4j", 0, 0.1632, 0.5], ["Al", "2a", 0, 0, 0]]}}, "values": {"formation_energy_eV_per_atom": -0.54, "energy_above_hull_meV_per_atom": 19, "cohesive_energy_eV_per_atom": 5.41, "band_gap_eV": 0.0, "states_at_fermi_level_per_eV_per_atom": 0.57, "unenhanced_sommerfeld_coefficient_mJ_per_K2_per_mol_of_atoms": 1.35, "density_g_per_cm3": 9.29, "volume_Å3_per_atom": 13.33, "magnetic_order": "ferromagnetic", "kind_of_order_is_decided_in_this_method": true, "net_moment_μB_per_formula_unit": 8.73, "dimensions_of_bonding": 3, "is_polar": false, "nearest_neighbours_Å": {"Rh–Al": 2.57, "Fe–Rh": 2.58}, "neighbours": {"Fe": "8 Rh (4 at 2.58 and 4 at 2.60 Å), 4 Fe (2 at 2.97 and 2 at 2.98 Å) and 2 Al at 3.01 Å", "Rh1": "4 Al at 2.58 Å, 4 Fe at 2.60 Å and 6 Rh (2 at 2.97 and 4 at 2.98 Å)", "Rh2": "2 Al at 2.57 Å, 6 Fe (4 at 2.58 and 2 at 2.60 Å) and 6 Rh (2 at 2.97, 2 at 2.98 and 2 at 3.03 Å)", "Al": "8 Rh (4 at 2.57 and 4 at 2.58 Å), 2 Al at 2.97 Å and 4 Fe at 3.01 Å"}, "lowest_mixture_of_other_formulas": [{"formula": "Rh2FeAl", "space_group": "Fm-3m", "share_of_atoms": 0.667, "formation_energy_eV_per_atom": -0.721, "structure_is_from": "the Materials Project"}, {"formula": "FeRh", "space_group": "Pm-3m", "share_of_atoms": 0.333, "formation_energy_eV_per_atom": -0.235, "structure_is_from": "the Materials Project"}], "energy_above_that_mixture_meV_per_atom": 19}, "run_times": {"relaxation_and_ground_state": ["The learned potential PET-OMat, first guess at the structure, which DFT may not use (6 atoms): 10 s on 4 vCPUs (AMD EPYC).", "r²SCAN single point, 10 runs (6 atoms): from 7 s (120 k-points, spin-polarised) to 34 s (1,080 k-points, spin-polarised) on 4 vCPUs (AMD EPYC), summing to 2.8 min.", "r²SCAN single point, 12 runs (spin-polarised): from 6 s (12 atoms, 280 k-points, light settings) to 21 s (24 atoms, 160 k-points, light settings) on 16 vCPUs (AMD EPYC), summing to 2.4 min.", "r²SCAN relaxation, 5 runs (spin-polarised): from 11 s (6 atoms, 486 k-points, 5 steps) to 42 s (24 atoms, 162 k-points, 5 steps) on 16 vCPUs (AMD EPYC), summing to 1.7 min.", "r²SCAN single point with band energies (6 atoms, 1,080 k-points, bands at 432 k-points, spin-polarised): 15 s on 16 vCPUs (AMD EPYC).", "Together these used 81 vCPU-minutes."]}}